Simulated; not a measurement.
{"formula": "CsCr5S8", "space_group": "C2/m", "property": "orbital make-up of the electronic states", "method": {"name": "r²SCAN, with Löwdin's projections of the states", "program": "our DFT code", "known_error": "In our tests on 61 crystals, our DFT code and VASP agreed within 0.05 eV on a centre and 1 point on a share nine times in ten, but another choice of orbitals often changes a share by 10 to 60% of itself, and typically moves a centre by 0.1 eV, or by 0.3 for an early metal's d and 0.7 for a metal's p."}, "notes": ["Our DFT code projects the states on free atoms' orbitals, made orthogonal by Löwdin's method, and our own script averages over energy, so counts and shares are approximate.", "A shell's centre is the mean energy of the middle 80% of its filled states, over all its element's atoms, and its marks are the means around their 10% and 90% points. Its count includes its share of the bonds, so a formally empty shell has one too.", "Energies are from the valence-band top, and states are counted down to −17 eV. A shell may have gaps between its marks, so its centre is a mean and needn't be a level. Weight in a distant band can pull a mark far out, and the centre too.", "The shares of the highest filled and the lowest empty state are means over any states that are degenerate with them. Those within 0.3 eV can differ, since a flatter band nearby can outweigh that state.", "The rest of the states lies in shells that aren't named, such as most elements' outer s, or in no orbital, as between the atoms. Most metals' empty p shells aren't projected on, so their neighbours' counts and shares take in part of that weight.", "The empty d shell of Cs isn't projected on, so the other atoms' shares take in part of that weight.", "These states are calculated without spin–orbit coupling, which would split Cs 5p.", "The remaining notes are on the crystal's structure and ground state.", "r²SCAN can choose the wrong magnetic order, or give one to a crystal that really has none."], "caution": "The crystal's structure or ground state is in some doubt; see the notes after the results.", "values": {"filled_shells": {"Cs 5p": {"electrons_per_atom": 6.0, "centre_eV": -8.21, "lower_mark_eV": -9.1, "upper_mark_eV": -7.3}, "Cr 3d": {"electrons_per_atom": 4.7, "centre_eV": -2.22, "lower_mark_eV": -5.4, "upper_mark_eV": -0.7}, "S 3p": {"electrons_per_atom": 4.7, "centre_eV": -2.97, "lower_mark_eV": -5.0, "upper_mark_eV": -0.8}}, "shares_within_0.3_eV_of_the_valence_band_top_percent": {"S 3p": 65, "Cr 3d": 32, "the rest": 3}, "shares_within_0.3_eV_of_the_conduction_band_bottom_percent": {"Cr 3d": 66, "S 3p": 25, "the rest": 9}, "shares_of_the_highest_filled_state_percent": {"S 3p": 71, "Cr 3d": 26, "the rest": 3}, "shares_of_the_lowest_empty_state_percent": {"Cr 3d": 72, "S 3p": 20, "the rest": 8}}, "structure": {"cell": {"a": 18.07, "b": 3.516, "c": 8.819, "beta": 105.23}, "sites": [["Cs", "2a", 0, 0, 0], ["Cr", "2d", 0, 0.5, 0.5], ["Cr", "4i", 0.1617, 0, 0.4847], ["Cr", "4i", 0.2055, 0, 0.833], ["S", "4i", 0.0762, 0, 0.6494], ["S", "4i", 0.2597, 0, 0.3403], ["S", "4i", 0.3269, 0, 0.0164], ["S", "4i", 0.4106, 0, 0.6599]], "relaxed_in": "r²SCAN", "starting_structure": "a measured one from the Crystallography Open Database"}, "ground_state": {"method": "r²SCAN", "program": "our DFT code", "energy_above_hull_meV_per_atom": 0, "magnetic_order": "antiferromagnetic"}, "notes_on_the_results": {"notes": ["The highest energy at which Cs 5p holds most of the states is −7.14 eV, and the next band begins 1.25 eV above that.", "The remaining notes are on the crystal's structure and ground state.", "Learned potentials relaxed some other structures of this formula and put them higher, and DFT didn't calculate them, so one may still be lower.", "Without a U, the gap in r²SCAN of a compound with moments on an open d shell can be several times too narrow."]}, "run_times": {"this_property": ["Our DFT code, r²SCAN single point with density of states (28 atoms, 7×7×7 k-mesh, 16×16×16 k-mesh for the density of states, spin-polarised): 20 min on 16 vCPUs (AMD EPYC)."]}}